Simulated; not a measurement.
{"formula": "BiMn4Se8", "space_group": "R-3m", "property": "plasma frequency and Fermi velocity", "method": {"name": "r²SCAN+rVV10", "program": "The DFT code and BoltzTraP2 26.3.1", "known_error": "In our tests on 28 metals, its plasma frequencies missed the measured ones by 13% in the median and were mostly too high, most of all in the magnets Fe and FeSn, at 1.7 and 2.6 times the measured."}, "notes": ["BoltzTraP2 interpolated the bands from 1469 irreducible k-points. The sums over the Fermi surface are at 300 K, without spin–orbit coupling. The plasma frequency is Drude's, unscreened. All electrons are taken to have one mean free path λ, which isn't calculated. Correlations that make electrons heavier are left out.", "These are the figures of the magnetic order that is given, and can change much with that order.", "The remaining notes are on the crystal's structure and ground state.", "Without a U, r²SCAN+rVV10 can turn an insulating sulfide or selenide with moments into a metal, as r²SCAN did GaV₄S₈ in our tests, though most such metals had no gap in HSE06 either.", "r²SCAN+rVV10 can give a metal moments that are too large, or that the real one lacks, and can choose the wrong order."], "caution": "The crystal's structure or ground state is in some doubt; see the notes after the results.", "values": {"plasma_frequency_eV": 1.97, "rms_fermi_velocity_1e5_m_per_s": 3.39, "resistivity_times_mean_free_path_1e-16_ohm_m2": 46.1, "lowest_plasma_frequency_eV": 1.72, "highest_plasma_frequency_eV": 2.08, "resistivity_times_mean_free_path_along_best_axis_1e-16_ohm_m2": 40.8, "resistivity_times_mean_free_path_along_worst_axis_1e-16_ohm_m2": 62.6, "spin_polarisation_of_current_percent": 100}, "structure": {"cell": {"a": 7.352, "c": 20.124}, "sites": [["Bi", "3a", 0, 0, 0], ["Mn", "3b", 0, 0, 0.5], ["Mn", "9d", 0.5, 0, 0.5], ["Se", "6c", 0, 0, 0.2346], ["Se", "18h", 0.1682, 0.8318, 0.0952]], "relaxed_in": "r²SCAN+rVV10", "starting_structure": "a calculated one from the Alexandria database"}, "ground_state": {"method": "r²SCAN+rVV10", "program": "dft", "energy_above_hull_meV_per_atom": 66, "magnetic_order": "ferromagnetic"}, "notes_on_the_results": {"notes": ["The plasma frequency is 2.08 eV in the ab plane and 1.72 along c, with a root mean square of 1.97.", "The resistivity times λ is 40.8 × 10⁻¹⁶ Ω m² in the ab plane and 62.6 along c, with a harmonic mean of 46.1.", "The mean plasma frequency is 1.97 eV for the majority spin and 0.00 eV for the minority spin, which add in squares. In these sums the two spins have 0.31 and 0.00 states per eV and atom. With one relaxation time, the current's spin polarisation is 100%, in favour of the majority spin.", "The remaining notes are on the crystal's structure and ground state.", "The Mn ions lie on a symmetry axis and, by a rough count from the net moment, may have their d level partly filled, and no run started from a Jahn–Teller distortion that alternates from ion to ion. So r²SCAN+rVV10 could have missed a gap that needs such a distortion, or an order of the orbitals or charges."]}, "run_times": {"this_property": ["r²SCAN+rVV10 single point with band energies, 13 runs (13 atoms, 400 k-points, spin-polarised): from 22 s (bands at 40 k-points) to 1.7 min (bands at 320 k-points) on 16 vCPUs, summing to 10 min.", "BoltzTraP2, band interpolation and Boltzmann transport, 5 runs (13 atoms, 10 bands): from 4 s (40 irreducible k-points) to 23 s (1,469 irreducible k-points) on 4 vCPUs (AMD EPYC), summing to 44 s.", "Together these used 2.8 vCPU-hours."]}}